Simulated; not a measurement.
{"formula": "InRuO4", "space_group": "P2_1/c", "property": "dielectric response", "method": {"name": "r²SCAN finite displacements for the vibrations and the Born charges, by forces and Berry phases, and HSE06 perturbation theory for the electronic permittivity, at 0 K, in its magnetic order", "program": "dft", "known_error": "In our tests of this method on magnetic insulators in which HSE06 gave a value, most of them with a U, the electronic permittivity was typically 5% from the measured one (12 crystals, whose mean errors reached 10%), and the static one typically 7% (15, many measured at room temperature, whose mean errors reached 21%), but no tested crystal had a moment on a 4d or 5d metal."}, "notes": ["Perturbation theory here doesn't take r²SCAN with spin, so the electronic permittivity is HSE06's, on the same structure.", "The indices and the reflectance, at normal incidence, hold well below the gap and above the vibrations, and the polarisability is by Clausius and Mossotti's relation. A single permittivity is a mean over directions, and the single index and the reflectance follow from the mean electronic permittivity. The principal indices are listed lowest first, and the birefringence is their spread.", "Tensors have x along a and y in the plane of a and b, and a Born tensor is that of the atom at its site's listed position, with a row for each direction of the field. An element's sites are numbered in the structure's order.", "The listed frequencies are harmonic, at Γ and transverse, with each degenerate set given once. Stability away from Γ wasn't calculated.", "The remaining notes are on the crystal's structure and ground state.", "r²SCAN can choose the wrong magnetic order, or give one to a crystal that really has none."], "caution": "Some of these results are doubtful; see the notes after them.", "values": {"static_permittivity": 27.8, "electronic_permittivity": 7.61, "ionic_permittivity": 20.2, "refractive_index": 2.76, "principal_refractive_indices": [2.586, 2.749, 2.928], "birefringence": 0.341, "reflectance_below_the_gap": 0.219, "electronic_polarisability_Å3_per_formula_unit": 11.5, "static_permittivity_tensor": [[23.5, 0, -1.8], [0, 27.6, 0], [-1.8, 0, 32.3]], "electronic_permittivity_tensor": [[6.7, 0, -0.13], [0, 7.56, 0], [-0.13, 0, 8.56]], "born_charges_e": [{"site": "In", "mean": 3.95, "tensor": [[4.61, 1.41, 1.08], [0.69, 3.43, -0.94], [1.07, 0.01, 3.83]]}, {"site": "Ru", "mean": 7.64, "tensor": [[6.22, -0.38, -0.75], [1.08, 7.78, 1.02], [-0.39, -0.7, 8.93]]}, {"site": "O1", "mean": -2.64, "tensor": [[-3.55, 1.14, -0.93], [1.41, -2.21, 0.12], [-0.81, -0.03, -2.17]]}, {"site": "O2", "mean": -3.16, "tensor": [[-1.87, -1.06, 0.77], [-0.97, -3.4, 2.22], [0.47, 2.06, -4.21]]}], "infrared_active_frequencies_cm-1": [101, 101, 141, 148, 148, 224, 227, 276, 280, 290, 315, 325, 333, 439, 449, 473, 507, 529, 557, 635, 638], "permittivity_that_each_adds": [0.02, 1.15, 0.21, 0.37, 0.27, 0.19, 2.63, 3.62, 0.78, 2.17, 0.21, 1.67, 0.04, 2.8, 0.02, 0.0, 1.49, 1.54, 0.49, 0.49, 0.05], "other_optical_frequencies_cm-1": [112, 257, 259, 364, 395, 397, 475, 533, 615, 622, 696, 748], "highest_polar_longitudinal_frequency_cm-1": 779}, "structure": {"cell": {"a": 5.678, "b": 4.74, "c": 5.579, "beta": 110.56}, "sites": [["In", "2a", 0, 0, 0], ["Ru", "2d", 0.5, 0, 0.5], ["O", "4e", 0.1721, 0.1656, 0.377], ["O", "4e", 0.3704, 0.7123, 0.679]], "relaxed_in": "r²SCAN", "starting_structure": "a calculated one from the Alexandria database"}, "ground_state": {"method": "r²SCAN", "program": "dft", "energy_above_hull_meV_per_atom": 5, "magnetic_order": "antiferromagnetic"}, "notes_on_the_results": {"notes": ["Of the 20.2 that the ions add to the mean permittivity, 3.62 comes from the vibration at 276 cm⁻¹ (kinetic energy 46% O, 29% In and 26% Ru), 2.80 from that at 439 cm⁻¹ (66% O and 29% Ru) and 2.63 from that at 227 cm⁻¹ (66% O, 18% In and 16% Ru). The lowest vibration that adds 0.1 or more is at 101 cm⁻¹ (63% In and 28% Ru), and adds 1.15. The polar vibrations' mean frequency, weighted by what each adds and taken over inverse squares, is 245 cm⁻¹.", "The lowest optical vibration's kinetic energy is 80% In and 16% Ru, and the highest one's 100% O.", "Where the gap without exact exchange is narrow or closed, as it is here, HSE06's electronic permittivity can be far off.", "Whether it has a gap depends on its magnetic state, since it is a metal in at least one other that was tried.", "The structure's symmetry forbids piezoelectricity.", "For comparison, the crystal was relaxed again and calculated wholly in PBEsol, with a U of 3.5 eV on Ru. Its volume there is 0.3% smaller. Its gap on the k-mesh is then 0.79 eV. That gives a mean electronic permittivity of 10.83 and a static one of 27.8, with the lowest vibration at 98 cm⁻¹. That relaxation, and any run in PBEsol with phonons or Berry phases, count in this record's times, but not in its values.", "The remaining notes are on the crystal's structure and ground state.", "Without a U, the gap in r²SCAN of a compound with moments on an open d shell can be several times too narrow.", "The ground state leaves out spin–orbit coupling, which is strong on Ru, and can change or remove the moments, and with them the order and any gap."]}, "run_times": {"this_property": ["r²SCAN finite-difference Γ-point phonons with their ground state (24 atoms, 144 k-points, spin-polarised): 32 min on 16 vCPUs (AMD EPYC).", "r²SCAN single point with Berry-phase polarisation, 19 runs (24 atoms, 224 k-points, spin-polarised): 2.6 to 5.3 min each on 16 vCPUs (AMD EPYC), summing to 87 min.", "HSE06 single point (24 atoms, 32 k-points, spin-polarised): 55 s on 16 vCPUs (AMD EPYC).", "HSE06 DFPT permittivity and Born charges with their ground state (24 atoms, 32 k-points, spin-polarised): 42 min on 32 vCPUs (AMD EPYC).", "PBEsol+U single point (24 atoms, 32 k-points, spin-polarised): 19 s on 4 vCPUs (AMD EPYC).", "PBEsol+U single point, 2 runs (24 atoms, spin-polarised): 10 s (192 k-points) and 14 s (144 k-points) on 16 vCPUs (AMD EPYC).", "PBEsol+U relaxation (24 atoms, 64 k-points, spin-polarised, 5 steps): 27 s on 16 vCPUs (AMD EPYC).", "PBEsol+U single point with band energies, 3 runs (24 atoms, 144 k-points, spin-polarised): from 16 s (bands at 15 k-points) to 33 s (bands at 153 k-points) on 16 vCPUs (AMD EPYC), summing to 68 s.", "PBEsol+U DFPT Γ-point phonons, permittivity and Born charges with their ground state (24 atoms, 105 k-points, 640-point k-mesh for the field's response in a reduced basis, spin-polarised): 40 min on 32 vCPUs (AMD EPYC).", "Together these used 76 vCPU-hours."]}}